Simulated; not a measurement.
{"formula": "Zr5MnSb3", "space_group": "P-62m", "property": "surface energy and work function", "of": {"face": "(1 0 -1 1)", "terminations": ["Mn, with Zr at 0.14 Å beneath it as cut", "Sb, with Zr at 0.11 Å beneath it as cut"]}, "method": {"name": "r²SCAN on a slab", "program": "dft"}, "notes": ["The cut breaks 20.6 Zr–Sb (2.93 to 3.10 Å), 19.3 Zr–Zr (2.89 to 3.75 Å), 3.6 Zr–Mn (2.78 to 2.79 Å) and 1.2 Mn–Mn (2.50 Å) bonds per nm², for the two new faces together.", "The slab's two sides differ, so its energy and stress are their means, and any pair of numbers is in the order of the terminations.", "The slab is bare and stoichiometric. A learned potential (PET-OMat) chose its cut and starting positions, from which r²SCAN relaxed it, with its middle held.", "The values leave out spin–orbit coupling.", "The remaining notes are on the crystal's structure and ground state.", "r²SCAN can give a metal moments that are too large, or that the real one lacks, and can choose the wrong order."], "caution": "Some of these results are doubtful; see the notes after them.", "values": {"mean_surface_energy_J_per_m2": null, "work_function_eV": null}, "structure": {"cell": {"a": 8.689, "c": 5.826}, "sites": [["Zr", "3f", 0.2555, 0, 0], ["Zr", "3g", 0.7137, 0, 0.5], ["Zr", "4h", "1/3", "2/3", 0.2518], ["Mn", "2e", 0, 0, 0.2854], ["Sb", "3f", 0.6093, 0, 0], ["Sb", "3g", 0.3725, 0, 0.5]], "relaxed_in": "r²SCAN", "starting_structure": "a calculated one from the Materials Cloud three-dimensional crystals database, as copied in the data set Massive Atomic Diversity", "slab": {"atoms": 72, "thickness_A": 18.4, "surface_cell": {"a": 8.69, "b": 10.46, "gamma": 114.6}}}, "ground_state": {"method": "r²SCAN", "program": "dft", "energy_above_hull_meV_per_atom": 56, "magnetic_order": "antiferromagnetic"}, "notes_on_the_results": {"notes": ["The slab, or the cell that it's set against, may not have kept the crystal's state of spins and orbitals. So its figures are unreliable, and none is given as a value.", "The remaining notes are on the crystal's structure and ground state.", "The crystal's relaxation began in space group P6_3/mcm with 18 atoms in the primitive cell, and didn't keep that symmetry.", "Against the structure on which the magnetic orders were first compared, the lowest one's relaxation shifts atoms by up to 0.21 Å."], "on_the_method": {"known_error": "None applies, since it gives no value."}}, "run_times": {"this_property": ["The learned potential PET-OMat, first guess at the structure, which DFT may not use (36 atoms): 9 s on 4 vCPUs (Intel Xeon).", "The learned potential PET-OMat, screening and relaxations of candidate slabs, 4 runs: from 8 s (at most 105 atoms) to 1.8 min (at most 96 atoms, 4 faces) on 16 vCPUs (AMD EPYC), summing to 4.0 min.", "r²SCAN relaxation in a fixed cell, 2 runs (72 atoms, spin-polarised, cell with vacuum): 8.4 min (15 k-points, 9 steps) and 29 min (16 k-points, 6 steps) on 16 vCPUs.", "r²SCAN relaxation in a fixed cell, 3 runs (72 atoms, spin-polarised, cell with vacuum): from 18 min (20 k-points, 17 steps) to 56 min (20 k-points, 18 steps) on 32 vCPUs, summing to 2.0 h.", "r²SCAN single point, 8 runs (spin-polarised): from 2.9 min (36 atoms, 324 k-points) to 48 min (72 atoms, 36 k-points, cell with vacuum) on 16 vCPUs, summing to 3.1 h.", "Together these used 123 vCPU-hours.", "These runs were for 5 cuts of its faces together."]}}